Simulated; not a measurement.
{"subject": "Diffusion of one Fe adatom on bare β-Si₃N₄(0001)", "series": ["Adatoms on bare β-Si₃N₄(0001), in which the adatom changes", "Fe adatoms on bare faces of compounds and semiconductors, in which the substrate changes"], "substrate": "The cell has H₁₈N₆₀Si₄₅ and one adatom, in 13.16 × 13.16 Å at 120°, and is 22.8 Å high. The slab was cut from the bulk crystal, with five atomic planes. Its lowest layers are held at the bulk's places, and their cut bonds are capped with H. Its top was annealed with the learned potential PET-MAD-S 1.6, and r²SCAN+rVV10 then chose among several forms. Its lattice constants are r²SCAN+rVV10's. This is the cleaved face, whose threefold Si and twofold N atoms have states in the gap. The crystal's own narrow channels run straight through the slab, to its held back. So a structure in which the slab's atoms have moved far can count some of that gain as binding. The clean slab was relaxed in each semilocal method, also from one random shake, which found nothing lower by over 0.02 eV.", "method": {"r²SCAN+rVV10": "Plane-wave PAW in the DFT code, with a cutoff of 510 eV (the middle of a smooth one), 2 × 2 k-points centred on Γ, Gaussian smearing of 0.01 eV extrapolated to zero, and a dipole correction. Spin is collinear, with a free moment. Each site and saddle is converged to 0.03 eV/Å on DFT's own forces, and each saddle's DFT curvature along its path is negative or nearly zero, unless a doubt says otherwise. Forces had an SCF tolerance of 1e-6 eV an atom, which is looser than the default. Each energy had the default, and the program's search for lower electronic states.", "rev-vdW-DF2": "Converged in the same way in the same cell, with a cutoff of 510 eV. Its points began at r²SCAN+rVV10's, and it had no search of its own for other sites or paths.", "PBEsol": "Converged in the same way in the same cell, with a cutoff of 510 eV. Its points began at r²SCAN+rVV10's, and it had no search of its own for other sites or paths.", "HSE06+D3(BJ)": "Single points on r²SCAN+rVV10's structures, at 510 eV, with the search for lower electronic states. D3 has its published weights, under which its coefficients can jump along a path, so the barriers are HSE06's without it. Only each route's highest saddle was repeated.", "search": "The learned potential PET-OMat-S v1.0.0, corrected to this case's 70 r²SCAN+rVV10 points, proposed the structures. From 17 unlike places it found 3 sites and traced 5 paths between sites. Exchange with the surface's atoms isn't covered. Every energy here is DFT's, but which sites a saddle joins, and the stability of each point in other directions, rest on that corrected potential. One more round let routes stop at minima beneath the surface that lie above the lowest site, and gave no clearly lower route on the corrected potential.", "left_out": "The energies have no zero-point or thermal part, and no spin–orbit coupling. The cell is neutral, and the surface has no defects but those named."}, "known_errors": ["Against 87 measured barriers on flat faces, mostly of metals, r²SCAN+rVV10's median error is 26% (0.08 eV), more often too high than too low, which misses our mark of 20%. Between cases that share an adatom or a substrate and differ by over 0.1 eV, it has the right order in 169 of 186 pairs, with a mean error of 47% of the mean difference. The measurements have errors too, and those of different laboratories sometimes differ severalfold. Only 9 of them aren't on metals (Ge(001), Si(001), TiO2(110), graphene), and there the median error is 31% (0.09 eV), or 26% in PBEsol.", "Against 26 measured adsorption energies of metal atoms, nearly all on metals, r²SCAN+rVV10's median error is 26% (0.53 eV; always guessing the measured median gives 15%), and it binds too strongly in 21. That misses our mark of 10%.", "A harder search from other starts, begun on another potential, was made for 19 random cases of this sort (4 slower ones, on the less symmetric faces above all, had not ended, and may do worse). It changed 1 of 18 barriers by over 0.03 eV (+0.12 eV), and 3 more had a value in only one of the searches. Rearranged structures are only met by chance, and it met one over 0.1 eV below the usual search's lowest in 4 of those cases. In one its lowest site was 0.1 eV (3%) lower.", "Thicker or wider slabs of this sort weren't tried with an adatom."], "meanings": "An adsorption energy is from the clean slab and the free atom, and is negative where the atom binds. A barrier for hopping is the highest saddle on the lowest route that was found from the adatom's lowest site to a copy of it, less that site's energy. A structure counts as rearranged, and not as a site, if an atom of the slab has left its place, or if the adatom lies over 2 Å below where it would touch the slab from above (by covalent radii).", "energies_eV": {"barrier for hopping, in the easiest direction": {"r²SCAN+rVV10": 1.677, "rev-vdW-DF2": 1.698, "PBEsol": 1.699, "HSE06": 1.513}, "adsorption energy": {"r²SCAN+rVV10": -4.831, "rev-vdW-DF2": -4.609, "PBEsol": -5.148, "HSE06+D3(BJ)": -4.364}}, "agreement_between_methods": ["The barrier for hopping spans 0.186 eV among these 4 methods, or 11% of their mean size.", "The adsorption energy spans 0.784 eV among these 4 methods, or 17% of their mean size.", "They agree on the sign of each energy that more than one of them gives."], "rates_per_second": {"about": "At 25, 100, 250 and 400 °C, for crossing one copy of that saddle from the site that its barrier counts from, by transition-state theory with no tunnelling or recrossing. Every method takes r²SCAN+rVV10's prefactors, which treat the adatom alone, on a held slab, as a quantum harmonic oscillator. The prefactors haven't been checked against measurements, and an error of 0.1 eV in a barrier changes a rate 49-fold at 25 °C and 5.6-fold at 400 °C.", "hopping, in the easiest direction": {"prefactor": "3.6e12, 3.6e12, 3.6e12, 3.6e12 (from vibrations of 3.7, 4.7 and 7.3 THz at the site, and 5.0 and 7.2 THz across the saddle)", "r²SCAN+rVV10": "1.6e-16, 8.1e-11, 2.5e-4, 1.0e0", "rev-vdW-DF2": "7.2e-17, 4.2e-11, 1.6e-4, 7.0e-1", "PBEsol": "7.0e-17, 4.1e-11, 1.6e-4, 6.9e-1", "HSE06": "9.7e-14, 1.3e-8, 9.6e-3, 1.7e1", "fastest_over_slowest": "1.4e3, 3.3e2, 62, 25"}}, "routes_in_r²SCAN+rVV10": {"barrier for hopping, in the easiest direction": "Routes of this height span the whole plane. On the corrected potential one of them has 4 moves, of 0.4, 3.2, 2.1 and 3.2 Å, and advances by (-6.6, 3.8) Å."}, "sites_and_saddles_in_r²SCAN+rVV10": {"lowest site": {"nearest_neighbours_A": "1 N at 1.98, 1 N at 2.09, 1 N at 2.28, 1 Si at 2.45, 1 Si at 2.55", "height_over_the_clean_slab's_outermost_atom_A": 0.09, "most_displaced_atom_of_the_slab": "N, by 0.39 Å", "adatom's_Bader_charge_e": 0.99, "adatom's_Hirshfeld_moment_muB": 3.06, "cell's_moment_muB": 2.0, "highest_filled_and_lowest_empty_level_at_the_sampled_k_points_from_the_vacuum_eV": {"r²SCAN+rVV10": [-5.17, -3.68], "HSE06+D3(BJ)": [-5.89, -3.27]}, "atoms_around_the_adatom_A": "Fe 0.00 0.00 0.00; N -0.08 1.94 -0.41; N -1.48 -1.43 -0.39; N 1.97 -1.08 -0.36; Si -2.43 -0.05 -0.36; Si 1.59 1.96 -0.36; N -2.17 0.84 -1.84; Si -1.06 2.18 -1.77; Si 1.45 -2.60 -0.60; N 2.19 1.24 -1.83; Si 2.76 -0.38 -1.74; Si -1.34 -2.43 -1.75; N 0.36 -2.80 -1.87; N -0.10 2.15 -3.26; N -1.80 -1.60 -3.24; Si -2.55 -0.03 -3.27; N 2.28 -1.22 -3.24; Si 1.63 2.00 -3.27"}, "saddle of the hop": {"energy_over_the_lowest_site_eV": 1.677, "nearest_neighbours_A": "1 N at 2.02, 1 N at 2.14, 1 N at 2.52, 1 N at 2.58, 1 Si at 2.60, 1 Si at 2.80", "height_over_the_clean_slab's_outermost_atom_A": 0.42, "most_displaced_atom_of_the_slab": "Si, by 0.36 Å", "adatom's_Bader_charge_e": 1.14, "adatom's_Hirshfeld_moment_muB": 3.37, "cell's_moment_muB": 2.0, "highest_filled_and_lowest_empty_level_at_the_sampled_k_points_from_the_vacuum_eV": {"r²SCAN+rVV10": [-4.87, -4.17], "HSE06+D3(BJ)": [-5.08, -3.29]}, "adatom's_rough_share_of_the_motion_along_the_path": 0.91, "atoms_around_the_adatom_A": "Fe 0.00 0.00 0.00; N 0.20 1.90 -0.67; N 0.00 -0.38 -2.10; N -2.00 -1.39 -0.64; N 1.84 -1.70 -0.62; Si 0.76 1.21 -2.17; Si -1.74 -0.55 -2.12; Si 1.02 -1.81 -2.10; N -2.40 1.02 -2.14; N 2.43 0.98 -2.16; Si -0.58 3.33 -0.88; Si -3.00 1.73 -0.63; Si 3.34 1.15 -0.64; N -0.05 -3.18 -2.15; Si 3.47 -1.76 -0.86; N -2.20 3.37 -0.41; Si -2.93 -2.71 -0.87; N 0.25 2.04 -3.60"}, "other site 1": {"energy_over_the_lowest_site_eV": 0.492, "nearest_neighbours_A": "1 N at 1.94, 1 N at 2.08, 1 N at 2.40, 1 Si at 2.44, 1 Si at 2.55", "height_over_the_clean_slab's_outermost_atom_A": 0.44, "most_displaced_atom_of_the_slab": "Si, by 0.39 Å", "adatom's_Bader_charge_e": 0.93, "adatom's_Hirshfeld_moment_muB": 3.07, "cell's_moment_muB": 2.0, "highest_filled_and_lowest_empty_level_at_the_sampled_k_points_from_the_vacuum_eV": {"r²SCAN+rVV10": [-5.25, -3.79]}, "atoms_around_the_adatom_A": "Fe 0.00 0.00 0.00; N -1.08 -1.48 -0.64; N 1.12 1.63 -0.63; N 1.03 -0.62 -2.08; Si -0.72 -0.80 -2.19; Si -1.93 1.49 -0.74; N -1.36 0.80 -2.24; Si 1.74 0.96 -2.11; Si 0.44 3.12 -0.88; N -1.19 3.14 -0.44; Si 2.07 -2.03 -2.07; Si -2.16 -2.82 -0.58; N 2.98 -1.99 -0.66; N -3.55 1.68 -0.67; N 0.97 -3.37 -2.17; N 3.46 0.76 -2.14; N -1.17 -1.63 -3.62"}}, "clean_surface": {"band_edges_on_a_Γ_centred_3x3_mesh_from_the_vacuum_eV": {"r²SCAN+rVV10": [-6.19, -3.34], "HSE06+D3(BJ)": [-6.75, -3.02]}, "the_same_at_the_k_points_of_the_adatom's_runs,_which_can_miss_the_edges": {"r²SCAN+rVV10": [-6.19, -3.35], "HSE06+D3(BJ)": [-6.75, -3.03]}}, "free_atom": {"moment_muB": {"r²SCAN+rVV10": 4.0, "rev-vdW-DF2": 4.0, "PBEsol": 4.0, "HSE06+D3(BJ)": 4.0}}, "run_times": ["r²SCAN+rVV10 relaxation of a clean slab (123 atoms): 97 s on 16 vCPUs (AMD EPYC).", "search for sites and paths on the learned potential PET-OMat-S v1.0.0 (124 atoms): 2,134 s on 16 vCPUs (Intel Xeon).", "r²SCAN+rVV10 single points that steer the search in the DFT code, 22 runs (124 atoms): 209 to 816 s each on 16 vCPUs (AMD EPYC, AMD EPYC 9755, Intel Xeon, Intel Xeon 6975P-C, Intel Xeon Platinum 8259CL, Intel Xeon Platinum 8375C).", "search for sites and paths on the learned potential PET-OMat-S v1.0.0, corrected to the DFT points so far, 7 runs (124 atoms): 564 to 5,857 s each on 16 vCPUs (AMD EPYC, Intel Xeon).", "r²SCAN+rVV10 points that settle a minimum, and its search for lower states, in the DFT code, 2 runs (124 atoms): 610 to 925 s each on 16 vCPUs (AMD EPYC, Intel Xeon).", "r²SCAN+rVV10 points that settle a saddle, and its search for lower states, in the DFT code, 3 runs (124 atoms): 1,937 to 7,470 s each on 16 vCPUs (AMD EPYC, Intel Xeon).", "r²SCAN+rVV10 single point of a clean slab, with the search for lower states, in the DFT code (123 atoms): 93 s on 16 vCPUs (AMD EPYC).", "r²SCAN+rVV10 states of a free atom in the DFT code (1 atoms): 74 s on 8 vCPUs (AMD EPYC).", "r²SCAN+rVV10 single point of a clean slab, for its band edges, in the DFT code (123 atoms): 9 s on one H200.", "r²SCAN+rVV10 single points for the adatom's vibrations in the DFT code, 2 runs (124 atoms): 646 to 832 s each on 16 vCPUs (Intel Xeon).", "rev-vdW-DF2 relaxation of a clean slab, 2 runs (123 atoms): 43 to 146 s each on 16 vCPUs (AMD EPYC).", "rev-vdW-DF2 single point of a clean slab, with the search for lower states, in the DFT code (123 atoms): 86 s on 16 vCPUs (AMD EPYC).", "rev-vdW-DF2 states of a free atom in the DFT code (1 atoms): 270 s on 8 vCPUs (AMD EPYC).", "rev-vdW-DF2 points that settle a minimum, and its search for lower states, in the DFT code (124 atoms): 662 s on 16 vCPUs (Intel Xeon).", "rev-vdW-DF2 points that settle a saddle, and its search for lower states, in the DFT code (124 atoms): 321 s on 16 vCPUs (AMD EPYC).", "PBEsol relaxation of a clean slab, 2 runs (123 atoms): 29 to 96 s each on 16 vCPUs (AMD EPYC).", "PBEsol single point of a clean slab, with the search for lower states, in the DFT code (123 atoms): 79 s on 16 vCPUs (AMD EPYC).", "PBEsol states of a free atom in the DFT code (1 atoms): 42 s on 8 vCPUs (AMD EPYC).", "PBEsol points that settle a minimum, and its search for lower states, in the DFT code (124 atoms): 526 s on 16 vCPUs (Intel Xeon).", "PBEsol points that settle a saddle, and its search for lower states, in the DFT code (124 atoms): 1,358 s on 16 vCPUs (Intel Xeon).", "HSE06+D3(BJ) single point of a clean slab, with the search for lower states, in the DFT code (123 atoms): 34 s on one H100.", "HSE06+D3(BJ) states of a free atom in the DFT code (1 atoms): 283 s on 8 vCPUs (Intel Xeon).", "HSE06+D3(BJ) single point of a clean slab, for its band edges, in the DFT code (123 atoms): 9 s on one H100.", "HSE06+D3(BJ) single points, with the search for lower states, in the DFT code (124 atoms): 104 s on one H100."]}